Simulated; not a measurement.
{"material": "amorphous Tb₀.₈B₀.₂O₁.₅ on 4H-SiC", "family": "amorphous insulators on GaN and silicon carbide", "design": {"channel": "4H-SiC", "host": "Tb", "guest": "B", "share": 0.2, "nitrogen": 0}, "what": "one periodic stack of amorphous Tb₀.₈B₀.₂O₁.₅ and 4H-SiC(0001), with two interfaces", "formula": "Tb32B8C120H24O72Si120", "method": "Quenched from the melt with the learned potential PET-MAD, and partly relaxed in r²SCAN (our DFT code) with the channel's inner planes held. The barriers use this stack's line-up, HSE06 edges for the channel, and dielectric-dependent PBE0 edges for the vibrating glass. The channel is two mirrored halves, whose backs are capped with hydrogen and face each other across a gap.", "check_against_measurements": {"summary": "Barriers for holes were compared with 18 photoemission values from three groups, mostly of simple oxides on GaN. A change of insulator within one group's values was 0.63 eV off, against 1.03 eV for predicting no change, but among the metal oxides alone it was hardly better than predicting no change. Barriers for electrons failed the same check (1.6 eV off, no better than no change), and oxynitrides, the interface's own dipole and the other properties are unchecked.", "properties": {"barrier for holes": {"bar": "missed, with an error in a change of 0.63 eV, where 0.5 was allowed and predicting no change gives 1.03", "least_change_taken_as_resolved": "0.65 eV"}}, "failed": {"barrier for electrons": "an error in a change of 1.63 eV, against a bar of 0.50 and 1.60 for predicting no change"}}, "known_limit": "Against 12 measured cases on GaN and SiC, ten of this method's conduction edges were within about 0.8 eV, as often high as low. MgO's was about 3 eV too low, and that of an oxide of Al and Ti 1.5 eV too high. So a change in the barrier for electrons between insulators was no better than predicting none. Where our DFT code holds a lanthanide's 4f shell in the core, it uses pslibrary's PAW files with an added f projector. That projector was set by agreement with VASP, so a repeat in VASP isn't wholly independent.", "caveats": ["The learned potential treated Tb as Y. DFT has Tb with its 4f shell in the core, so the edges leave out any 4f levels.", "By our own rule, a cell is partly crystallised if its cations' strongest Bragg peak is over half a perfect crystal's. Glassy ones have 0.15 to 0.4 of it, and some lie between.", "The hybrid's gaps of these glasses can miss those of real films by about 2 eV either way. Silica's is 9.9 eV against a measured 8.9 (Afanas'ev and Stesmans, 2000), and MgO's barriers on GaN are 2.3 eV for holes and 0.1 for electrons, against a measured 1.2 and 2.8 (Supardan and colleagues, 2019)."], "quench_ps": 13.8, "partly_crystallised": false, "strongest_bragg_peak_of_the_cations": 0.264, "barriers_ev": {"electrons": 0.701, "holes": 2.051}, "r2scan_gap_at_one_k_point_ev": 2.605, "largest_force_left_ev_angstrom": 0.048, "structure_from_learned_potential": {"lattice_angstrom": [[9.228, 5.328, 0.0], [-9.228, 5.328, 0.0], [0.0, 0.0, 45.418]], "sites_fractional": [["Si", 0.006, 0.5013, 0.6027], ["Si", 0.1666, 0.8335, 0.6026], ["Si", 0.0005, 0.9989, 0.6033], ["Si", 0.1686, 0.3324, 0.6038], ["Si", 0.3282, 0.6627, 0.6032], ["Si", 0.3356, 0.1657, 0.602], ["Si", 0.503, 0.5032, 0.6051], ["Si", 0.6685, 0.8374, 0.6012], ["Si", 0.495, 0.0041, 0.6031], ["Si", 0.6739, 0.3362, 0.6054], ["Si", 0.8389, 0.6682, 0.6046], ["Si", 0.8303, 0.1611, 0.6025], ["C", 0.1675, 0.6663, 0.5886], ["C", 0.3322, 0.0001, 0.588], ["C", 0.1692, 0.167, 0.5895], ["C", 0.3351, 0.5003, 0.5899], ["C", 0.4961, 0.8337, 0.5908], ["C", 0.5046, 0.336, 0.5909], ["C", 0.6693, 0.6689, 0.5904], ["C", 0.8345, 0.0003, 0.5882], ["C", 0.6664, 0.1666, 0.5899], ["C", 0.8379, 0.5006, 0.5901], ["C", 0.0005, 0.8335, 0.589], ["C", 0.9988, 0.33, 0.5903], ["Si", 0.1665, 0.6664, 0.5475], ["Si", 0.3329, 1.0, 0.5473], ["Si", 0.1673, 0.1667, 0.548], ["Si", 0.3338, 0.4999, 0.5482], ["Si", 0.4985, 0.8332, 0.5481], ["Si", 0.5012, 0.3343, 0.5486], ["Si", 0.6673, 0.6669, 0.5483], ["Si", 0.8338, 0.0002, 0.5473], ["Si", 0.6665, 0.167, 0.5481], ["Si", 0.8342, 0.5001, 0.5483], ["Si", 0.9998, 0.8332, 0.548], ["Si", 0.9994, 0.3325, 0.5481], ["C", 0.1667, 0.5, 0.5342], ["C", 0.3333, 0.8333, 0.5342], ["C", 0.1667, 1.0, 0.5342], ["C", 0.3333, 0.3333, 0.5342], ["C", 0.5, 0.6667, 0.5342], ["C", 0.5, 0.1667, 0.5342], ["C", 0.6667, 0.5, 0.5342], ["C", 0.8333, 0.8333, 0.5342], ["C", 0.6667, 1.0, 0.5342], ["C", 0.8333, 0.3333, 0.5342], ["C", 0.0, 0.6667, 0.5342], ["C", 0.0, 0.1667, 0.5342], ["Si", 0.1667, 0.5, 0.4925], ["Si", 0.3333, 0.8333, 0.4925], ["Si", 0.1667, 1.0, 0.4925], ["Si", 0.3333, 0.3333, 0.4925], ["Si", 0.5, 0.6667, 0.4925], ["Si", 0.5, 0.1667, 0.4925], ["Si", 0.6667, 0.5, 0.4925], ["Si", 0.8333, 0.8333, 0.4925], ["Si", 0.6667, 1.0, 0.4925], ["Si", 0.8333, 0.3333, 0.4925], ["Si", 0.0, 0.6667, 0.4925], ["Si", 0.0, 0.1667, 0.4925], ["C", 0.1667, 0.6667, 0.4786], ["C", 0.3333, 0.0, 0.4786], ["C", 0.1667, 0.1667, 0.4786], ["C", 0.3333, 0.5, 0.4786], ["C", 0.5, 0.8333, 0.4786], ["C", 0.5, 0.3333, 0.4786], ["C", 0.6667, 0.6667, 0.4786], ["C", 0.8333, 0.0, 0.4786], ["C", 0.6667, 0.1667, 0.4786], ["C", 0.8333, 0.5, 0.4786], ["C", 0.0, 0.8333, 0.4786], ["C", 0.0, 0.3333, 0.4786], ["Si", 0.1667, 0.6667, 0.437], ["Si", 0.3333, 0.0, 0.437], ["Si", 0.1667, 0.1667, 0.437], ["Si", 0.3333, 0.5, 0.437], ["Si", 0.5, 0.8333, 0.437], ["Si", 0.5, 0.3333, 0.437], ["Si", 0.6667, 0.6667, 0.437], ["Si", 0.8333, 0.0, 0.437], ["Si", 0.6667, 0.1667, 0.437], ["Si", 0.8333, 0.5, 0.437], ["Si", 0.0, 0.8333, 0.437], ["Si", 0.0, 0.3333, 0.437], ["C", 1.0, 0.5, 0.4233], ["C", 0.1667, 0.8333, 0.4233], ["C", 0.0, 0.0, 0.4233], ["C", 0.1667, 0.3333, 0.4233], ["C", 0.3333, 0.6667, 0.4233], ["C", 0.3333, 0.1667, 0.4233], ["C", 0.5, 0.5, 0.4233], ["C", 0.6667, 0.8333, 0.4233], ["C", 0.5, 1.0, 0.4233], ["C", 0.6667, 0.3333, 0.4233], ["C", 0.8333, 0.6667, 0.4233], ["C", 0.8333, 0.1667, 0.4233], ["Si", 1.0, 0.5, 0.3816], ["Si", 0.1667, 0.8333, 0.3816], ["Si", 0.0, 0.0, 0.3816], ["Si", 0.1667, 0.3333, 0.3816], ["Si", 0.3333, 0.6667, 0.3816], ["Si", 0.3333, 0.1667, 0.3816], ["Si", 0.5, 0.5, 0.3816], ["Si", 0.6667, 0.8333, 0.3816], ["Si", 0.5, 1.0, 0.3816], ["Si", 0.6667, 0.3333, 0.3816], ["Si", 0.8333, 0.6667, 0.3816], ["Si", 0.8333, 0.1667, 0.3816], ["C", 0.1667, 0.6667, 0.3677], ["C", 0.3333, 0.0, 0.3677], ["C", 0.1667, 0.1667, 0.3677], ["C", 0.3333, 0.5, 0.3677], ["C", 0.5, 0.8333, 0.3677], ["C", 0.5, 0.3333, 0.3677], ["C", 0.6667, 0.6667, 0.3677], ["C", 0.8333, 0.0, 0.3677], ["C", 0.6667, 0.1667, 0.3677], ["C", 0.8333, 0.5, 0.3677], ["C", 0.0, 0.8333, 0.3677], ["C", 0.0, 0.3333, 0.3677], ["H", 0.1667, 0.6667, 0.3442], ["H", 0.3333, 0.0, 0.3442], ["H", 0.1667, 0.1667, 0.3442], ["H", 0.3333, 0.5, 0.3442], ["H", 0.5, 0.8333, 0.3442], ["H", 0.5, 0.3333, 0.3442], ["H", 0.6667, 0.6667, 0.3442], ["H", 0.8333, 0.0, 0.3442], ["H", 0.6667, 0.1667, 0.3442], ["H", 0.8333, 0.5, 0.3442], ["H", 0.0, 0.8333, 0.3442], ["H", 0.0, 0.3333, 0.3442], ["Si", 0.9981, 0.504, 0.0003], ["Si", 0.1628, 0.8347, 0.9974], ["Si", 0.9998, 0.0029, 0.9981], ["Si", 0.1671, 0.3384, 0.9982], ["Si", 0.3339, 0.6733, 0.0001], ["Si", 0.3332, 0.1712, 0.9982], ["Si", 0.5073, 0.5087, 0.0013], ["Si", 0.6674, 0.8325, 0.0013], ["Si", 0.5033, 0.0034, 0.998], ["Si", 0.6671, 0.3375, 0.9992], ["Si", 0.8315, 0.6691, 0.0024], ["Si", 0.8347, 0.1693, 0.9999], ["C", 0.1665, 0.6717, 0.0136], ["C", 0.3335, 0.002, 0.0113], ["C", 0.1662, 0.1698, 0.0123], ["C", 0.3351, 0.504, 0.0126], ["C", 0.5025, 0.8378, 0.0134], ["C", 0.499, 0.3365, 0.0132], ["C", 0.668, 0.6701, 0.0163], ["C", 0.834, 0.0013, 0.0133], ["C", 0.6668, 0.1691, 0.0132], ["C", 0.8318, 0.5026, 0.0144], ["C", 0.0006, 0.8372, 0.0131], ["C", 0.0014, 0.3367, 0.0134], ["Si", 0.1667, 0.6681, 0.0551], ["Si", 0.3333, 0.0001, 0.0543], ["Si", 0.1664, 0.1672, 0.0546], ["Si", 0.3332, 0.5003, 0.055], ["Si", 0.5004, 0.8346, 0.0553], ["Si", 0.4995, 0.3335, 0.0551], ["Si", 0.6666, 0.667, 0.0568], ["Si", 0.8338, 0.0002, 0.0552], ["Si", 0.6664, 0.1668, 0.0549], ["Si", 0.8329, 0.5, 0.0557], ["Si", 0.0008, 0.8344, 0.0551], ["Si", 0.0005, 0.3338, 0.0551], ["C", 0.1667, 0.5, 0.0692], ["C", 0.3333, 0.8333, 0.0692], ["C", 0.1667, 1.0, 0.0692], ["C", 0.3333, 0.3333, 0.0692], ["C", 0.5, 0.6667, 0.0692], ["C", 0.5, 0.1667, 0.0692], ["C", 0.6667, 0.5, 0.0692], ["C", 0.8333, 0.8333, 0.0692], ["C", 0.6667, 1.0, 0.0692], ["C", 0.8333, 0.3333, 0.0692], ["C", 0.0, 0.6667, 0.0692], ["C", 0.0, 0.1667, 0.0692], ["Si", 0.1667, 0.5, 0.1109], ["Si", 0.3333, 0.8333, 0.1109], ["Si", 0.1667, 1.0, 0.1109], ["Si", 0.3333, 0.3333, 0.1109], ["Si", 0.5, 0.6667, 0.1109], ["Si", 0.5, 0.1667, 0.1109], ["Si", 0.6667, 0.5, 0.1109], ["Si", 0.8333, 0.8333, 0.1109], ["Si", 0.6667, 1.0, 0.1109], ["Si", 0.8333, 0.3333, 0.1109], ["Si", 0.0, 0.6667, 0.1109], ["Si", 0.0, 0.1667, 0.1109], ["C", 0.1667, 0.6667, 0.1248], ["C", 0.3333, 0.0, 0.1248], ["C", 0.1667, 0.1667, 0.1248], ["C", 0.3333, 0.5, 0.1248], ["C", 0.5, 0.8333, 0.1248], ["C", 0.5, 0.3333, 0.1248], ["C", 0.6667, 0.6667, 0.1248], ["C", 0.8333, 0.0, 0.1248], ["C", 0.6667, 0.1667, 0.1248], ["C", 0.8333, 0.5, 0.1248], ["C", 0.0, 0.8333, 0.1248], ["C", 0.0, 0.3333, 0.1248], ["Si", 0.1667, 0.6667, 0.1663], ["Si", 0.3333, 0.0, 0.1663], ["Si", 0.1667, 0.1667, 0.1663], ["Si", 0.3333, 0.5, 0.1663], ["Si", 0.5, 0.8333, 0.1663], ["Si", 0.5, 0.3333, 0.1663], ["Si", 0.6667, 0.6667, 0.1663], ["Si", 0.8333, 0.0, 0.1663], ["Si", 0.6667, 0.1667, 0.1663], ["Si", 0.8333, 0.5, 0.1663], ["Si", 0.0, 0.8333, 0.1663], ["Si", 0.0, 0.3333, 0.1663], ["C", 1.0, 0.5, 0.1801], ["C", 0.1667, 0.8333, 0.1801], ["C", 0.0, 0.0, 0.1801], ["C", 0.1667, 0.3333, 0.1801], ["C", 0.3333, 0.6667, 0.1801], ["C", 0.3333, 0.1667, 0.1801], ["C", 0.5, 0.5, 0.1801], ["C", 0.6667, 0.8333, 0.1801], ["C", 0.5, 1.0, 0.1801], ["C", 0.6667, 0.3333, 0.1801], ["C", 0.8333, 0.6667, 0.1801], ["C", 0.8333, 0.1667, 0.1801], ["Si", 1.0, 0.5, 0.2217], ["Si", 0.1667, 0.8333, 0.2217], ["Si", 0.0, 0.0, 0.2217], ["Si", 0.1667, 0.3333, 0.2217], ["Si", 0.3333, 0.6667, 0.2217], ["Si", 0.3333, 0.1667, 0.2217], ["Si", 0.5, 0.5, 0.2217], ["Si", 0.6667, 0.8333, 0.2217], ["Si", 0.5, 1.0, 0.2217], ["Si", 0.6667, 0.3333, 0.2217], ["Si", 0.8333, 0.6667, 0.2217], ["Si", 0.8333, 0.1667, 0.2217], ["C", 0.1667, 0.6667, 0.2356], ["C", 0.3333, 0.0, 0.2356], ["C", 0.1667, 0.1667, 0.2356], ["C", 0.3333, 0.5, 0.2356], ["C", 0.5, 0.8333, 0.2356], ["C", 0.5, 0.3333, 0.2356], ["C", 0.6667, 0.6667, 0.2356], ["C", 0.8333, 0.0, 0.2356], ["C", 0.6667, 0.1667, 0.2356], ["C", 0.8333, 0.5, 0.2356], ["C", 0.0, 0.8333, 0.2356], ["C", 0.0, 0.3333, 0.2356], ["H", 0.1667, 0.6667, 0.2592], ["H", 0.3333, 0.0, 0.2592], ["H", 0.1667, 0.1667, 0.2592], ["H", 0.3333, 0.5, 0.2592], ["H", 0.5, 0.8333, 0.2592], ["H", 0.5, 0.3333, 0.2592], ["H", 0.6667, 0.6667, 0.2592], ["H", 0.8333, 0.0, 0.2592], ["H", 0.6667, 0.1667, 0.2592], ["H", 0.8333, 0.5, 0.2592], ["H", 0.0, 0.8333, 0.2592], ["H", 0.0, 0.3333, 0.2592], ["O", 0.3357, 0.6859, 0.9645], ["O", 0.3082, 0.8037, 0.909], ["Tb", 0.4501, 0.056, 0.7922], ["B", 0.1723, 0.5566, 0.6552], ["O", 0.4893, 0.4833, 0.7059], ["O", 0.9378, 0.9701, 0.897], ["Tb", 0.0374, 0.7534, 0.6749], ["Tb", 0.8538, 0.9331, 0.7091], ["Tb", 0.9566, 0.8211, 0.9301], ["Tb", 0.1491, 0.1654, 0.6686], ["B", 0.6442, 0.6217, 0.8092], ["O", 0.7027, 0.6914, 0.9229], ["Tb", 0.0878, 0.2535, 0.7426], ["O", 0.6889, 0.3405, 0.6411], ["O", 0.352, 0.5631, 0.9165], ["O", 0.6627, 0.8001, 0.965], ["O", 0.6656, 0.3395, 0.964], ["O", 0.5404, 0.7354, 0.8645], ["O", 0.148, 0.8378, 0.9606], ["O", 0.5062, 0.2447, 0.8196], ["O", 0.7156, 0.6065, 0.8325], ["Tb", 0.7134, 0.2213, 0.9327], ["O", 0.5174, 0.177, 0.9092], ["O", 0.3269, 0.868, 0.8253], ["B", 0.427, 0.1044, 0.654], ["B", 0.3745, 0.3785, 0.7211], ["Tb", 0.8869, 0.1613, 0.8087], ["O", 0.9962, 0.0025, 0.9616], ["O", 0.4081, 0.9552, 0.7486], ["O", 0.4666, 0.7534, 0.7168], ["O", 0.8469, 0.6605, 0.6398], ["O", 0.3423, 0.1526, 0.6388], ["O", 0.5421, 0.5387, 0.9645], ["Tb", 0.9157, 0.8596, 0.7819], ["Tb", 0.7319, 0.586, 0.8801], ["Tb", 0.9003, 0.3391, 0.6812], ["O", 0.5138, 0.5185, 0.6409], ["O", 0.3066, 0.6429, 0.6404], ["O", 0.866, 0.195, 0.7589], ["Tb", 0.3428, 0.3082, 0.7967], ["Tb", 0.2183, 0.0092, 0.7315], ["B", 0.7254, 0.9964, 0.6527], ["O", 0.9315, 0.1884, 0.8587], ["O", 0.6661, 0.8655, 0.6374], ["O", 0.3004, 0.1173, 0.7751], ["O", 0.3008, 0.3053, 0.844], ["O", 0.9181, 0.3851, 0.8176], ["O", 0.1577, 0.531, 0.6842], ["Tb", 0.1048, 0.1122, 0.8627], ["Tb", 0.1529, 0.5687, 0.933], ["O", 0.4835, 0.0263, 0.6393], ["O", 0.1692, 0.3343, 0.6391], ["Tb", 0.9924, 0.1687, 0.9297], ["O", 0.1729, 0.8305, 0.6375], ["O", 0.2482, 0.0216, 0.8782], ["O", 0.838, 0.1653, 0.9641], ["O", 0.0577, 0.5659, 0.7623], ["Tb", 0.4892, 0.797, 0.822], ["Tb", 0.3476, 0.5003, 0.872], ["O", 0.8085, 0.6766, 0.9663], ["Tb", 0.7508, 0.9631, 0.8701], ["O", 0.8783, 0.5237, 0.6915], ["O", 0.171, 0.3431, 0.9615], ["O", 0.2768, 0.2412, 0.7116], ["Tb", 0.2606, 0.7195, 0.736], ["Tb", 0.1453, 0.5221, 0.8029], ["Tb", 0.3735, 0.3724, 0.9334], ["O", 0.3402, 0.4144, 0.7483], ["O", 0.1921, 0.2672, 0.9016], ["O", 0.9638, 0.0031, 0.8211], ["Tb", 0.73, 0.4121, 0.8089], ["Tb", 0.5186, 0.0021, 0.7066], ["O", 0.7315, 0.3915, 0.8634], ["O", 0.7211, 0.2105, 0.7207], ["O", 0.5085, 0.0004, 0.961], ["O", 0.9953, 0.5129, 0.9652], ["Tb", 0.5354, 0.6513, 0.7535], ["O", 0.18, 0.564, 0.8533], ["O", 0.3328, 0.1771, 0.9617], ["O", 0.9929, 0.2, 0.6974], ["O", 0.6619, 0.0133, 0.825], ["O", 0.8855, 0.6242, 0.7842], ["O", 0.6861, 0.0127, 0.9095], ["O", 0.7575, 0.8073, 0.7476], ["O", 0.7245, 0.7236, 0.6863], ["Tb", 0.5094, 0.7998, 0.9286], ["O", 0.8071, 0.1324, 0.6397], ["O", 0.6906, 0.9795, 0.6815], ["O", 0.0382, 0.5056, 0.6393], ["O", 0.0572, 0.9517, 0.6941], ["B", 0.6777, 0.6723, 0.9539], ["O", 0.245, 0.8443, 0.7017], ["Tb", 0.341, 0.0077, 0.9319], ["Tb", 0.6811, 0.5015, 0.6731], ["B", 0.7535, 0.217, 0.7505], ["O", 0.5665, 0.5051, 0.7903], ["O", 0.364, 0.668, 0.7811], ["Tb", 0.5158, 0.6819, 0.6749], ["O", 0.9957, 0.0039, 0.6384], ["O", 0.6568, 0.7501, 0.801], ["O", 0.131, 0.3208, 0.7919], ["O", 0.9771, 0.6861, 0.8914], ["O", 0.953, 0.3525, 0.9135], ["O", 0.0779, 0.796, 0.7556], ["O", 0.5045, 0.4347, 0.89], ["B", 0.0021, 0.6577, 0.7669], ["Tb", 0.2034, 0.802, 0.8677], ["O", 0.4499, 0.1335, 0.6827], ["Tb", 0.9401, 0.3945, 0.867], ["Tb", 0.4693, 0.2378, 0.8673], ["O", 0.674, 0.2351, 0.7727], ["O", 0.027, 0.0366, 0.7494]]}, "structure_after_r2scan": {"lattice_angstrom": [[9.228, 5.328, 0.0], [-9.228, 5.328, 0.0], [0.0, 0.0, 45.418]], "sites_fractional": [["Si", 0.0058, 0.501, 0.6029], ["Si", 0.1656, 0.8324, 0.6028], ["Si", 0.999, 0.9963, 0.6035], ["Si", 0.1667, 0.3312, 0.6041], ["Si", 0.3282, 0.662, 0.6032], ["Si", 0.3352, 0.1647, 0.6019], ["Si", 0.5019, 0.5011, 0.605], ["Si", 0.6678, 0.8355, 0.6009], ["Si", 0.4943, 0.0028, 0.6033], ["Si", 0.6737, 0.3339, 0.6054], ["Si", 0.8363, 0.6654, 0.6042], ["Si", 0.8292, 0.1594, 0.6024], ["C", 0.1675, 0.6659, 0.5888], ["C", 0.3315, 0.9988, 0.5882], ["C", 0.1679, 0.1657, 0.59], ["C", 0.334, 0.4989, 0.5902], ["C", 0.4959, 0.8328, 0.5909], ["C", 0.5042, 0.3346, 0.591], ["C", 0.6678, 0.6671, 0.5902], ["C", 0.8342, 0.999, 0.5883], ["C", 0.6656, 0.1647, 0.59], ["C", 0.8372, 0.499, 0.5901], ["C", 0.9991, 0.8316, 0.5892], ["C", 0.9975, 0.3292, 0.5905], ["Si", 0.1665, 0.6664, 0.5476], ["Si", 0.3328, 0.9997, 0.5474], ["Si", 0.167, 0.1664, 0.5482], ["Si", 0.3336, 0.4996, 0.5483], ["Si", 0.4983, 0.8331, 0.5482], ["Si", 0.5012, 0.334, 0.5486], ["Si", 0.6671, 0.6666, 0.5483], ["Si", 0.8339, 0.9999, 0.5473], ["Si", 0.6663, 0.1666, 0.5481], ["Si", 0.8342, 0.4997, 0.5484], ["Si", 0.9996, 0.8329, 0.5481], ["Si", 0.9991, 0.3323, 0.5482], ["C", 0.1667, 0.5, 0.5342], ["C", 0.3333, 0.8333, 0.5342], ["C", 0.1667, 1.0, 0.5342], ["C", 0.3333, 0.3333, 0.5342], ["C", 0.5, 0.6667, 0.5342], ["C", 0.5, 0.1667, 0.5342], ["C", 0.6667, 0.5, 0.5342], ["C", 0.8333, 0.8333, 0.5342], ["C", 0.6667, 1.0, 0.5342], ["C", 0.8333, 0.3333, 0.5342], ["C", 0.0, 0.6667, 0.5342], ["C", 0.0, 0.1667, 0.5342], ["Si", 0.1667, 0.5, 0.4925], ["Si", 0.3333, 0.8333, 0.4925], ["Si", 0.1667, 1.0, 0.4925], ["Si", 0.3333, 0.3333, 0.4925], ["Si", 0.5, 0.6667, 0.4925], ["Si", 0.5, 0.1667, 0.4925], ["Si", 0.6667, 0.5, 0.4925], ["Si", 0.8333, 0.8333, 0.4925], ["Si", 0.6667, 1.0, 0.4925], ["Si", 0.8333, 0.3333, 0.4925], ["Si", 0.0, 0.6667, 0.4925], ["Si", 0.0, 0.1667, 0.4925], ["C", 0.1667, 0.6667, 0.4786], ["C", 0.3333, 0.0, 0.4786], ["C", 0.1667, 0.1667, 0.4786], ["C", 0.3333, 0.5, 0.4786], ["C", 0.5, 0.8333, 0.4786], ["C", 0.5, 0.3333, 0.4786], ["C", 0.6667, 0.6667, 0.4786], ["C", 0.8333, 0.0, 0.4786], ["C", 0.6667, 0.1667, 0.4786], ["C", 0.8333, 0.5, 0.4786], ["C", 0.0, 0.8333, 0.4786], ["C", 0.0, 0.3333, 0.4786], ["Si", 0.1667, 0.6667, 0.437], ["Si", 0.3333, 0.0, 0.437], ["Si", 0.1667, 0.1667, 0.437], ["Si", 0.3333, 0.5, 0.437], ["Si", 0.5, 0.8333, 0.437], ["Si", 0.5, 0.3333, 0.437], ["Si", 0.6667, 0.6667, 0.437], ["Si", 0.8333, 0.0, 0.437], ["Si", 0.6667, 0.1667, 0.437], ["Si", 0.8333, 0.5, 0.437], ["Si", 0.0, 0.8333, 0.437], ["Si", 0.0, 0.3333, 0.437], ["C", 1.0, 0.5, 0.4233], ["C", 0.1667, 0.8333, 0.4233], ["C", 0.0, 0.0, 0.4233], ["C", 0.1667, 0.3333, 0.4233], ["C", 0.3333, 0.6667, 0.4233], ["C", 0.3333, 0.1667, 0.4233], ["C", 0.5, 0.5, 0.4233], ["C", 0.6667, 0.8333, 0.4233], ["C", 0.5, 1.0, 0.4233], ["C", 0.6667, 0.3333, 0.4233], ["C", 0.8333, 0.6667, 0.4233], ["C", 0.8333, 0.1667, 0.4233], ["Si", 1.0, 0.5, 0.3816], ["Si", 0.1667, 0.8333, 0.3816], ["Si", 0.0, 0.0, 0.3816], ["Si", 0.1667, 0.3333, 0.3816], ["Si", 0.3333, 0.6667, 0.3816], ["Si", 0.3333, 0.1667, 0.3816], ["Si", 0.5, 0.5, 0.3816], ["Si", 0.6667, 0.8333, 0.3816], ["Si", 0.5, 1.0, 0.3816], ["Si", 0.6667, 0.3333, 0.3816], ["Si", 0.8333, 0.6667, 0.3816], ["Si", 0.8333, 0.1667, 0.3816], ["C", 0.1667, 0.6667, 0.3677], ["C", 0.3333, 0.0, 0.3677], ["C", 0.1667, 0.1667, 0.3677], ["C", 0.3333, 0.5, 0.3677], ["C", 0.5, 0.8333, 0.3677], ["C", 0.5, 0.3333, 0.3677], ["C", 0.6667, 0.6667, 0.3677], ["C", 0.8333, 0.0, 0.3677], ["C", 0.6667, 0.1667, 0.3677], ["C", 0.8333, 0.5, 0.3677], ["C", 0.0, 0.8333, 0.3677], ["C", 0.0, 0.3333, 0.3677], ["H", 0.1667, 0.6667, 0.3442], ["H", 0.3333, 0.0, 0.3442], ["H", 0.1667, 0.1667, 0.3442], ["H", 0.3333, 0.5, 0.3442], ["H", 0.5, 0.8333, 0.3442], ["H", 0.5, 0.3333, 0.3442], ["H", 0.6667, 0.6667, 0.3442], ["H", 0.8333, 0.0, 0.3442], ["H", 0.6667, 0.1667, 0.3442], ["H", 0.8333, 0.5, 0.3442], ["H", 0.0, 0.8333, 0.3442], ["H", 0.0, 0.3333, 0.3442], ["Si", 0.9967, 0.5011, 0.0005], ["Si", 0.1617, 0.8316, 0.9982], ["Si", 0.9987, 0.9996, 0.999], ["Si", 0.1667, 0.3359, 0.9987], ["Si", 0.3336, 0.6705, 0.0004], ["Si", 0.3306, 0.166, 0.9989], ["Si", 0.5049, 0.5053, 0.0018], ["Si", 0.6667, 0.83, 0.0015], ["Si", 0.5029, 0.0011, 0.9985], ["Si", 0.6658, 0.3354, 0.9996], ["Si", 0.8302, 0.6659, 0.003], ["Si", 0.8337, 0.1664, 0.0], ["C", 0.1658, 0.6686, 0.0137], ["C", 0.3327, 0.9989, 0.012], ["C", 0.1651, 0.1674, 0.0128], ["C", 0.3343, 0.502, 0.013], ["C", 0.502, 0.8355, 0.0136], ["C", 0.4974, 0.3335, 0.0133], ["C", 0.6666, 0.6674, 0.0165], ["C", 0.8328, 0.9989, 0.0135], ["C", 0.6667, 0.1676, 0.0133], ["C", 0.8311, 0.5002, 0.0147], ["C", 0.9992, 0.8341, 0.0136], ["C", 0.0003, 0.3342, 0.0135], ["Si", 0.1665, 0.6674, 0.0551], ["Si", 0.3332, 0.9994, 0.0545], ["Si", 0.1661, 0.1668, 0.0548], ["Si", 0.333, 0.4998, 0.0551], ["Si", 0.5005, 0.8342, 0.0553], ["Si", 0.4992, 0.333, 0.0552], ["Si", 0.6664, 0.6666, 0.0568], ["Si", 0.8334, 0.9997, 0.0553], ["Si", 0.6665, 0.1666, 0.055], ["Si", 0.8328, 0.4996, 0.0557], ["Si", 0.0004, 0.8337, 0.0553], ["Si", 0.0002, 0.3334, 0.0551], ["C", 0.1667, 0.5, 0.0692], ["C", 0.3333, 0.8333, 0.0692], ["C", 0.1667, 1.0, 0.0692], ["C", 0.3333, 0.3333, 0.0692], ["C", 0.5, 0.6667, 0.0692], ["C", 0.5, 0.1667, 0.0692], ["C", 0.6667, 0.5, 0.0692], ["C", 0.8333, 0.8333, 0.0692], ["C", 0.6667, 1.0, 0.0692], ["C", 0.8333, 0.3333, 0.0692], ["C", 0.0, 0.6667, 0.0692], ["C", 0.0, 0.1667, 0.0692], ["Si", 0.1667, 0.5, 0.1109], ["Si", 0.3333, 0.8333, 0.1109], ["Si", 0.1667, 1.0, 0.1109], ["Si", 0.3333, 0.3333, 0.1109], ["Si", 0.5, 0.6667, 0.1109], ["Si", 0.5, 0.1667, 0.1109], ["Si", 0.6667, 0.5, 0.1109], ["Si", 0.8333, 0.8333, 0.1109], ["Si", 0.6667, 1.0, 0.1109], ["Si", 0.8333, 0.3333, 0.1109], ["Si", 0.0, 0.6667, 0.1109], ["Si", 0.0, 0.1667, 0.1109], ["C", 0.1667, 0.6667, 0.1248], ["C", 0.3333, 0.0, 0.1248], ["C", 0.1667, 0.1667, 0.1248], ["C", 0.3333, 0.5, 0.1248], ["C", 0.5, 0.8333, 0.1248], ["C", 0.5, 0.3333, 0.1248], ["C", 0.6667, 0.6667, 0.1248], ["C", 0.8333, 0.0, 0.1248], ["C", 0.6667, 0.1667, 0.1248], ["C", 0.8333, 0.5, 0.1248], ["C", 0.0, 0.8333, 0.1248], ["C", 0.0, 0.3333, 0.1248], ["Si", 0.1667, 0.6667, 0.1663], ["Si", 0.3333, 0.0, 0.1663], ["Si", 0.1667, 0.1667, 0.1663], ["Si", 0.3333, 0.5, 0.1663], ["Si", 0.5, 0.8333, 0.1663], ["Si", 0.5, 0.3333, 0.1663], ["Si", 0.6667, 0.6667, 0.1663], ["Si", 0.8333, 0.0, 0.1663], ["Si", 0.6667, 0.1667, 0.1663], ["Si", 0.8333, 0.5, 0.1663], ["Si", 0.0, 0.8333, 0.1663], ["Si", 0.0, 0.3333, 0.1663], ["C", 1.0, 0.5, 0.1801], ["C", 0.1667, 0.8333, 0.1801], ["C", 0.0, 0.0, 0.1801], ["C", 0.1667, 0.3333, 0.1801], ["C", 0.3333, 0.6667, 0.1801], ["C", 0.3333, 0.1667, 0.1801], ["C", 0.5, 0.5, 0.1801], ["C", 0.6667, 0.8333, 0.1801], ["C", 0.5, 1.0, 0.1801], ["C", 0.6667, 0.3333, 0.1801], ["C", 0.8333, 0.6667, 0.1801], ["C", 0.8333, 0.1667, 0.1801], ["Si", 1.0, 0.5, 0.2217], ["Si", 0.1667, 0.8333, 0.2217], ["Si", 0.0, 0.0, 0.2217], ["Si", 0.1667, 0.3333, 0.2217], ["Si", 0.3333, 0.6667, 0.2217], ["Si", 0.3333, 0.1667, 0.2217], ["Si", 0.5, 0.5, 0.2217], ["Si", 0.6667, 0.8333, 0.2217], ["Si", 0.5, 1.0, 0.2217], ["Si", 0.6667, 0.3333, 0.2217], ["Si", 0.8333, 0.6667, 0.2217], ["Si", 0.8333, 0.1667, 0.2217], ["C", 0.1667, 0.6667, 0.2356], ["C", 0.3333, 0.0, 0.2356], ["C", 0.1667, 0.1667, 0.2356], ["C", 0.3333, 0.5, 0.2356], ["C", 0.5, 0.8333, 0.2356], ["C", 0.5, 0.3333, 0.2356], ["C", 0.6667, 0.6667, 0.2356], ["C", 0.8333, 0.0, 0.2356], ["C", 0.6667, 0.1667, 0.2356], ["C", 0.8333, 0.5, 0.2356], ["C", 0.0, 0.8333, 0.2356], ["C", 0.0, 0.3333, 0.2356], ["H", 0.1667, 0.6667, 0.2592], ["H", 0.3333, 0.0, 0.2592], ["H", 0.1667, 0.1667, 0.2592], ["H", 0.3333, 0.5, 0.2592], ["H", 0.5, 0.8333, 0.2592], ["H", 0.5, 0.3333, 0.2592], ["H", 0.6667, 0.6667, 0.2592], ["H", 0.8333, 0.0, 0.2592], ["H", 0.6667, 0.1667, 0.2592], ["H", 0.8333, 0.5, 0.2592], ["H", 0.0, 0.8333, 0.2592], ["H", 0.0, 0.3333, 0.2592], ["O", 0.3368, 0.6815, 0.9647], ["O", 0.3015, 0.7818, 0.9099], ["Tb", 0.4459, 0.0361, 0.7918], ["B", 0.175, 0.5586, 0.6554], ["O", 0.488, 0.4769, 0.706], ["O", 0.9328, 0.9628, 0.899], ["Tb", 0.0235, 0.7518, 0.6737], ["Tb", 0.8517, 0.9305, 0.7106], ["Tb", 0.9554, 0.8112, 0.9313], ["Tb", 0.1494, 0.1627, 0.6683], ["B", 0.6467, 0.6105, 0.8089], ["O", 0.697, 0.6811, 0.9232], ["Tb", 0.088, 0.2478, 0.7428], ["O", 0.6903, 0.3347, 0.6411], ["O", 0.3559, 0.5442, 0.9173], ["O", 0.6626, 0.7957, 0.9652], ["O", 0.663, 0.3381, 0.9643], ["O", 0.5399, 0.7211, 0.8662], ["O", 0.1464, 0.8338, 0.9616], ["O", 0.5038, 0.2288, 0.8189], ["O", 0.7218, 0.5967, 0.8316], ["Tb", 0.7096, 0.2154, 0.9334], ["O", 0.5037, 0.1958, 0.9139], ["O", 0.3253, 0.8546, 0.8263], ["B", 0.424, 0.1019, 0.6541], ["B", 0.3741, 0.3715, 0.7213], ["Tb", 0.8872, 0.1451, 0.8087], ["O", 0.9952, 0.9957, 0.9626], ["O", 0.4025, 0.9407, 0.747], ["O", 0.4678, 0.7467, 0.7165], ["O", 0.839, 0.6533, 0.6395], ["O", 0.3421, 0.1526, 0.6389], ["O", 0.5394, 0.5341, 0.965], ["Tb", 0.9213, 0.847, 0.7822], ["Tb", 0.7335, 0.5794, 0.8792], ["Tb", 0.8995, 0.3329, 0.6794], ["O", 0.5123, 0.5134, 0.641], ["O", 0.3087, 0.6442, 0.6407], ["O", 0.86, 0.1759, 0.7585], ["Tb", 0.3426, 0.2943, 0.7968], ["Tb", 0.2188, 0.0011, 0.7309], ["B", 0.7271, 0.9917, 0.6525], ["O", 0.9334, 0.1759, 0.859], ["O", 0.6671, 0.8609, 0.6374], ["O", 0.2934, 0.0973, 0.7761], ["O", 0.2997, 0.2834, 0.8445], ["O", 0.9148, 0.3669, 0.8178], ["O", 0.1629, 0.5332, 0.6846], ["Tb", 0.1021, 0.0937, 0.8638], ["Tb", 0.1549, 0.5476, 0.9344], ["O", 0.4821, 0.0243, 0.6399], ["O", 0.1632, 0.3325, 0.6396], ["Tb", 0.003, 0.1663, 0.9315], ["O", 0.1703, 0.8309, 0.6378], ["O", 0.2477, 0.0043, 0.8811], ["O", 0.8359, 0.1594, 0.9642], ["O", 0.0571, 0.5487, 0.7603], ["Tb", 0.4878, 0.7822, 0.8236], ["Tb", 0.3408, 0.4805, 0.8729], ["O", 0.8057, 0.6708, 0.9668], ["Tb", 0.7467, 0.9549, 0.8714], ["O", 0.8776, 0.5175, 0.6915], ["O", 0.1713, 0.3422, 0.9621], ["O", 0.2756, 0.2344, 0.7121], ["Tb", 0.2493, 0.7002, 0.7306], ["Tb", 0.1429, 0.5132, 0.8027], ["Tb", 0.3995, 0.3549, 0.9325], ["O", 0.3416, 0.4055, 0.7489], ["O", 0.2009, 0.2567, 0.9021], ["O", 0.965, 0.9882, 0.8217], ["Tb", 0.7284, 0.3966, 0.8087], ["Tb", 0.5155, 0.9954, 0.7051], ["O", 0.7277, 0.3764, 0.8636], ["O", 0.7191, 0.2016, 0.7204], ["O", 0.5103, 0.9996, 0.9617], ["O", 0.9925, 0.5078, 0.9653], ["Tb", 0.5331, 0.6435, 0.7539], ["O", 0.1755, 0.5493, 0.8537], ["O", 0.3259, 0.1631, 0.9627], ["O", 0.994, 0.1984, 0.6976], ["O", 0.6607, 0.0009, 0.8263], ["O", 0.8981, 0.6135, 0.7857], ["O", 0.6573, 0.0035, 0.9075], ["O", 0.7599, 0.7995, 0.749], ["O", 0.7303, 0.7186, 0.6871], ["Tb", 0.5063, 0.7794, 0.9279], ["O", 0.807, 0.1288, 0.6399], ["O", 0.6923, 0.9729, 0.6814], ["O", 0.0401, 0.5076, 0.6399], ["O", 0.0535, 0.95, 0.6949], ["B", 0.6751, 0.6664, 0.9545], ["O", 0.2414, 0.84, 0.6994], ["Tb", 0.3388, 0.9935, 0.9328], ["Tb", 0.6763, 0.4901, 0.6733], ["B", 0.7503, 0.2027, 0.7501], ["O", 0.5683, 0.4933, 0.7902], ["O", 0.3652, 0.6549, 0.7824], ["Tb", 0.5216, 0.6799, 0.6743], ["O", 0.9929, 0.9971, 0.6388], ["O", 0.656, 0.7385, 0.8017], ["O", 0.1305, 0.3106, 0.7928], ["O", 0.9737, 0.6764, 0.8913], ["O", 0.951, 0.3383, 0.9139], ["O", 0.0746, 0.7784, 0.7531], ["O", 0.5078, 0.4271, 0.8876], ["B", 0.0042, 0.6425, 0.7656], ["Tb", 0.1982, 0.7829, 0.869], ["O", 0.4441, 0.1306, 0.6829], ["Tb", 0.9386, 0.3809, 0.8673], ["Tb", 0.466, 0.2232, 0.8672], ["O", 0.6709, 0.2196, 0.7724], ["O", 0.0286, 0.0305, 0.7504]]}, "definitions": "The barrier for holes is the channel's valence edge less the insulator's, and that for electrons is the insulator's conduction edge less the channel's. By our own rule, the glass's valence edge passes over one filled level for every 20 anions, which in oxides usually puts it 0.2 to 0.7 eV under the highest, and with nitrogen can put it further. Its conduction edge passes over up to as many empty levels that are spread over fewer than ten atoms.", "run_times": ["r²SCAN and HSE06 on the channel's crystal in our DFT code (8 atoms): 8 s on 16 vCPUs (Intel Xeon).", "melt, quench and vibrations of the glass with PET-MAD, 6 runs (100 atoms): 1,141 to 2,041 s each on 4 vCPUs (AMD EPYC, Intel Xeon).", "r²SCAN relaxation of the glass in our DFT code, 6 runs (100 atoms): 145 to 652 s each on 16 vCPUs (AMD EPYC).", "levels of the glass in our DFT code, once with HSE06 and twice with dielectric-dependent PBE0, 6 runs (100 atoms): 186 to 471 s each on 16 vCPUs (AMD EPYC, Intel Xeon).", "melt and quench of the insulator on the channel with PET-MAD, 10 runs (280 atoms): 829 to 5,136 s each on 16 vCPUs (AMD EPYC, Intel Xeon).", "r²SCAN relaxation of the stack in our DFT code, 10 runs (376 atoms): 219 to 445 s each on 16 vCPUs (AMD EPYC)."]}